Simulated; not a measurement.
{"formula": "Cu2CoSe4", "space_group": "C2/m", "property": "orbital make-up of the electronic states", "method": {"name": "r²SCAN, with Löwdin's projections of the states", "program": "our DFT code", "known_error": "In our tests on 61 crystals, our DFT code and VASP agreed within 0.05 eV on a centre and 1 point on a share nine times in ten, but another choice of orbitals often changes a share by 10 to 60% of itself, and typically moves a centre by 0.1 eV, or by 0.3 for an early metal's d and 0.7 for a metal's p."}, "notes": ["Our DFT code projects the states on free atoms' orbitals, made orthogonal by Löwdin's method, and our own script averages over energy, so counts and shares are approximate.", "A shell's centre is the mean energy of the middle 80% of its filled states, over all its element's atoms, and its marks are the means around their 10% and 90% points. Its count includes its share of the bonds, so a formally empty shell has one too.", "Energies are from the Fermi level, and states are counted down to −12 eV, or −17 for Se 4p. A shell may have gaps between its marks, so its centre is a mean and needn't be a level. Weight in a distant band can pull a mark far out, and the centre too.", "Densities of states are of both spins, and are converged to about 5%, except beside narrow peaks and in dips. Those at the Fermi level are averaged over about 0.1 eV, so beside a steep edge they take in its tail.", "The rest of the states lies in shells that aren't named, such as most elements' outer s, or in no orbital, as between the atoms. Most metals' empty p shells aren't projected on, so their neighbours' counts and shares take in part of that weight.", "These states are calculated without spin–orbit coupling, which would split Se 4p."], "structure": {"cell": {"a": 11.803, "b": 3.698, "c": 6.2, "beta": 118.31}, "sites": [["Cu", "4i", 0.2786, 0, 0.2965], ["Co", "2a", 0, 0, 0], ["Se", "4i", 0.0975, 0, 0.4391], ["Se", "4i", 0.3677, 0, 0.0045]], "relaxed_in": "r²SCAN", "starting_structure": "a calculated one from the Alexandria database"}, "values": {"filled_shells": {"Cu 3d": {"electrons_per_atom": 9.6, "centre_eV": -2.98, "lower_mark_eV": -4.3, "upper_mark_eV": -1.6}, "Co 3d": {"electrons_per_atom": 7.8, "centre_eV": -1.96, "lower_mark_eV": -4.2, "upper_mark_eV": -0.8}, "Se 4p": {"electrons_per_atom": 4.5, "centre_eV": -3.91, "lower_mark_eV": -6.4, "upper_mark_eV": -0.8}}, "states_at_the_fermi_level_per_eV_per_atom": 0.44, "mean_states_per_eV_per_atom_in_ranges_from_the_fermi_level": {"−1.5 to 0 eV": 0.75, "−0.3 to 0 eV": 0.5, "0 to 0.3 eV": 0.47, "0 to 1.5 eV": 0.52}, "shares_at_the_fermi_level_percent": {"Se 4p": 62, "Cu 3d": 18, "Co 3d": 14, "the rest": 5}, "states_at_the_fermi_level_per_eV_per_atom_of_its_element": {"Cu 3d": 0.28, "Co 3d": 0.44, "Se 4p": 0.48}}, "ground_state": {"method": "r²SCAN", "program": "our DFT code", "energy_above_hull_meV_per_atom": 126, "magnetic_order": "none"}, "notes_on_the_results": {"notes": ["Within 1.5 eV of the Fermi level the density of states, per eV and atom and averaged over about 0.1 eV, is highest (1.09) at −1.45 eV. Within 1.5 eV of the Fermi level it is lowest (0.41) at +1.15 eV."]}, "run_times": {"this_property": ["Our DFT code, r²SCAN single point with density of states (7 atoms, 700 k-points, 4,332-point k-mesh for the density of states): 48 s on 16 vCPUs (Intel Xeon)."]}}